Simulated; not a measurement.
{"material": "BiITe on ZrNCl", "family": "stacked monolayers of unlike semiconductors", "design": {"first": "ZrNCl", "second": "BiITe"}, "what": "The band offsets of one monolayer on another. The barrier for an electron is the second sheet's conduction edge less the first's, and for a hole the first's valence edge less the second's. Where a sheet's two faces are of different elements, the one named last faces the other sheet. A polar sheet's free structure may be given either way up. No sheet's stability was tested. Structures are Cartesian, in Å.", "method": "The programs are VASP 6.6.1 (our patched build r9) and our DFT code, both without spin polarisation. Each free sheet is relaxed in r²SCAN+rVV10 in VASP, within its structure type, after a rough relaxation in PBEsol. Its band edges against the vacuum are from HSE06 in VASP, plus a shift by spin–orbit coupling. Its r²SCAN edges, which are given for comparison, are also VASP's, without the coupling. For ZrNCl, the spin–orbit shift is from r²SCAN in VASP. For BiITe, the spin–orbit shift is the difference between HSE06's bands with and without the coupling, in our DFT code. That sheet's bands are then interpolated onto a finer k-mesh, with the help of r²SCAN's bands with the coupling, also from our DFT code. The rise in the vacuum level across BiITe is from HSE06 in VASP, plus what the coupling adds to it in our DFT code's HSE06. A slightly strained common cell gives the spacing, the binding and the dipole that joining makes, which is added to the offsets. The stack is relaxed in r²SCAN+rVV10 in VASP, with no dipole correction. Its binding and dipole are from single points in r²SCAN+rVV10 in our DFT code, with a dipole correction and without spin–orbit coupling. The common cell stands for a twisted or incommensurate stack, on which the spacing and binding depend. The sheets' mixing of states and screening of each other are left out, as are excitons, and an alloy is one ordered cell. The check against measurements used only VASP, with spin–orbit shifts from r²SCAN, so the steps in our DFT code are untested against measurement.", "check_against_measurements": {"summary": "No barrier for electrons was scored against a measurement in this family. Five between dichalcogenides of Mo, W or Pt were missed by 0.07 eV on average (Baranowski 2017, Li 2021, Catanzaro 2023, Zhao 2024, Zhang 2025). The one that was found for another sheet, from MoS₂ into BN, is converted from two measurements for holes that disagree (Xing 2020, Huberich 2026), and the calculation is 1.3 eV under their mean. The barrier for holes failed its check, mostly through doubtful measurements that it missed by up to 2.8 eV, as from WSe₂ into SnS₂ (Zribi 2019). It was 0.4 to 0.5 eV too small into BN from three dichalcogenides (Ulstrup 2019, Sushko 2020, Magorrian 2022), and 0.4 too large from MoSe₂ into PbI₂ (Xiao 2020). From WS₂ into GaS it is 0.97 eV, against 0.58 for stoichiometric GaS and 0.92 for a sulphur-poor film (Lu 2021). The least change below is a guess from those misses. No binding energy was checked.", "properties": {"barrier for electrons": {"bar": "unchecked", "least_change_taken_as_resolved": "0.6 eV"}}, "failed": {"barrier for holes": "an error in a change of 1.12 eV, against a bar of 0.35 and 1.07 for predicting no change, mostly through three doubtful measurements among nine"}}, "caution": "Some of these results are doubtful; see the notes after them.", "first": {"name": "ZrNCl", "formula": "ZrNCl", "structure_type": "like β-ZrNCl", "edges_against_the_facing_vacuum_eV": {"r2SCAN": {"valence": -6.923, "conduction": -4.716}, "HSE06": {"valence": -7.365, "conduction": -4.481}, "HSE06_with_spin_orbit_shift": {"valence": -7.365, "conduction": -4.483}}, "edges_in_this_cell's_zone": ["Γ", "K"], "gap_eV": 2.881, "least_direct_gap_eV": 3.187, "vacuum_rise_from_far_to_facing_side_eV": -0.0, "before_relaxing": {"symbols": ["Cl", "Zr", "N", "N", "Zr", "Cl"], "cell": [[3.62, 0.0, 0.0], [-1.81, 3.135012, 0.0], [0.0, 0.0, 20.143708]], "positions": [[1.81, 1.045004, 7.0], [0.0, 0.0, 8.771854], [-0.0, 2.090008, 9.221854], [0.0, 0.0, 10.921854], [-0.0, 2.090008, 11.371854], [1.81, 1.045004, 13.143708]]}, "relaxed": {"symbols": ["Cl", "Zr", "N", "N", "Zr", "Cl"], "cell": [[3.605669, 0.0, 0.0], [-1.802835, 3.122601, 0.0], [0.0, 0.0, 20.232315]], "positions": [[1.802835, 1.040867, 7.0], [0.0, -0.0, 8.803427], [0.0, 2.081734, 9.259078], [0.0, -0.0, 10.973237], [0.0, 2.081734, 11.428889], [1.802835, 1.040867, 13.232315]]}}, "second": {"name": "BiITe", "formula": "BiTeI", "structure_type": "octahedra, like CdI₂", "edges_against_the_facing_vacuum_eV": {"r2SCAN": {"valence": -5.803, "conduction": -3.918}, "HSE06": {"valence": -5.993, "conduction": -3.869}, "HSE06_with_spin_orbit_shift": {"valence": -5.725, "conduction": -4.751}}, "edges_in_this_cell's_zone": ["0.24 Å⁻¹ from Γ", "0.07 Å⁻¹ from Γ"], "gap_eV": 0.974, "least_direct_gap_eV": 1.144, "vacuum_rise_from_far_to_facing_side_eV": -0.572, "before_relaxing": {"symbols": ["I", "Bi", "Te"], "cell": [[4.3043, 0.0, 0.0], [-2.15215, 3.727633, 0.0], [0.0, 0.0, 17.378938]], "positions": [[0.0, 2.485089, 7.0], [0.0, 0.0, 8.698362], [2.15215, 1.242544, 10.378938]]}, "relaxed": {"symbols": ["I", "Bi", "Te"], "cell": [[4.355657, 0.0, 0.0], [-2.177829, 3.77211, 0.0], [0.0, 0.0, 17.788384]], "positions": [[-0.0, 2.51474, 7.0], [-0.0, 0.0, 9.077752], [2.177829, 1.25737, 10.788384]]}}, "alignment": "type I, with both carriers lowest in BiITe", "barriers_from_first_into_second_eV": {"electron": -0.206, "hole": -1.701}, "stack": {"principal_strains": [[0.0233, 0.0233], [-0.0218, -0.0218]], "spacing_A": 3.577, "rigid_binding_meV_per_A2": 11.07, "rise_of_second_sheet_by_the_dipole_eV": 0.061, "before_relaxing": {"symbols": ["Cl", "Zr", "N", "N", "Zr", "Cl", "Cl", "Zr", "N", "N", "Zr", "Cl", "Cl", "Zr", "N", "N", "Zr", "Cl", "Cl", "Zr", "N", "N", "Zr", "Cl", "I", "Bi", "Te", "I", "Bi", "Te", "I", "Bi", "Te"], "cell": [[7.379656, 0.0, 0.0], [-3.689828, 6.39097, 0.0], [0.0, 0.0, 27.449699]], "positions": [[1.844915, 1.065162, 7.0], [0.0, 0.0, 8.803427], [0.0, 2.130323, 9.259078], [0.0, 0.0, 10.973237], [0.0, 2.130323, 11.428889], [1.844915, 1.065162, 13.232315], [0.0, 4.260647, 7.0], [-1.844914, 3.195485, 8.803427], [-1.844914, 5.325808, 9.259078], [-1.844914, 3.195485, 10.973237], [-1.844914, 5.325808, 11.428889], [0.0, 4.260647, 13.232315], [5.534742, 1.065162, 7.0], [3.689828, 0.0, 8.803427], [3.689828, 2.130323, 9.259078], [3.689828, 0.0, 10.973237], [3.689828, 2.130323, 11.428889], [5.534742, 1.065162, 13.232315], [3.689828, 4.260647, 7.0], [1.844914, 3.195485, 8.803427], [1.844914, 5.325808, 9.259078], [1.844914, 3.195485, 10.973237], [1.844914, 5.325808, 11.428889], [3.689828, 4.260647, 13.232315], [2.769885, 0.17, 20.449699], [3.999828, 2.300323, 18.371947], [1.539942, 2.300324, 16.661315], [-0.919943, 2.300323, 20.449699], [0.31, 4.430647, 18.371947], [-2.149886, 4.430647, 16.661315], [2.769885, 4.430647, 20.449699], [0.31, 0.17, 18.371947], [5.22977, 0.17, 16.661315]]}, "relaxed": {"symbols": ["Cl", "Zr", "N", "N", "Zr", "Cl", "Cl", "Zr", "N", "N", "Zr", "Cl", "Cl", "Zr", "N", "N", "Zr", "Cl", "Cl", "Zr", "N", "N", "Zr", "Cl", "I", "Bi", "Te", "I", "Bi", "Te", "I", "Bi", "Te"], "cell": [[7.379656, 0.0, 0.0], [-3.689828, 6.39097, 0.0], [0.0, 0.0, 27.564042]], "positions": [[1.84487, 1.065405, 7.0], [0.000118, -0.000243, 8.770609], [-0.000398, 2.130303, 9.201738], [0.000127, -0.000861, 10.896652], [-2.8e-05, 2.130616, 11.326704], [1.847356, 1.054542, 13.094985], [-7e-06, 4.260624, 7.000107], [-1.844811, 3.196153, 8.770425], [-1.844743, 5.326428, 9.201575], [-1.844811, 3.197942, 10.896565], [-1.844763, 5.325805, 11.328014], [0.002369, 4.261455, 13.107666], [5.534641, 1.065023, 7.000011], [3.68981, -0.000378, 8.770486], [3.68992, 2.130431, 9.201756], [3.69041, -0.001044, 10.896523], [3.689762, 2.130506, 11.326056], [5.538621, 1.075947, 13.085639], [3.689908, 4.260621, 7.000044], [1.844696, 3.195515, 8.770486], [1.845064, 5.325164, 9.201756], [1.844107, 3.194949, 10.897269], [1.844883, 5.325418, 11.327334], [3.68142, 4.260287, 13.100704], [2.768689, 0.173238, 20.563634], [3.999409, 2.301466, 18.436171], [1.537671, 2.308848, 16.673375], [-0.921838, 2.296925, 20.564042], [0.308725, 4.429833, 18.436866], [-2.144006, 4.431101, 16.669616], [2.772791, 4.430581, 20.563123], [0.311392, 0.169536, 18.435026], [5.22641, 0.160475, 16.680466]]}}, "notes_on_the_results": {"warnings": ["One barrier is too near zero for this method to settle the type of alignment."]}, "run_times": ["HSE06 bands of a free sheet in our DFT code, on 12×12 k-points (3 atoms): 35 s on 16 vCPUs (Intel Xeon).", "HSE06 bands of a free sheet with spin–orbit coupling in our DFT code, on 12×12 k-points (3 atoms): 598 s on 16 vCPUs (Intel Xeon).", "r²SCAN bands of a free sheet with spin–orbit coupling in our DFT code, on 24×24 k-points (3 atoms): 79 s on 16 vCPUs (Intel Xeon).", "single point in r²SCAN+rVV10, in our DFT code, 3 runs (9 to 33 atoms): 13 to 30 s each on 8 vCPUs (AMD EPYC, Intel Xeon)."]}